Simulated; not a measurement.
{"subject": "A step of wet etching: the B–O bond of B(OH)₂–OB(OH)₂, attacked in water by water, with 3 further water molecules", "context": "The cluster is a free molecule that stands for one site of B₂O₃, with no lattice to hold it. The etchant is met in rinses and every aqueous bath. Clusters and etchants are crossed systematically, so this needn't be a workable etch, and one step's rate isn't a film's etch rate.", "cluster_smiles": "OB(O)[O:2][B:1](O)O", "etchant_smiles": "[OH2:3]", "numbered_atoms": "1 is the centre, 2 leaves it, and 3 or an atom like it attacks. Protons on N, O, S and halogens are free to move, so the names are of the starting forms.", "total_charge": 0, "method": {"search": "A learned potential (OrbMol-v2), with a correction for the solvent that we fitted to DFT, searched at random for the complexes, intermediates and saddles, with protons passing directly or by way of the other molecules. It kept only paths on which the named etchant breaks the named bond, though a water may bind the centre too, and which leave the cluster's other bonds whole. So an attack by another of the molecules, on another bond or on a capping group may be faster. Most of that search ran on a quicker network that we taught to copy the potential, which then refined the lowest. All structures are closed shells, so no path by way of radicals, or of the solid's own electrons and holes, was searched.", "structures_and_vibrations": "B3LYP-D4 in PySCF, in a C-PCM continuum of water with SMD's radii (but at least 2 Å for metals), then converged the lowest candidates, followed each saddle downhill to both its ends by relaxations in short steps, and gave the vibrations, by differences of its forces. Its basis is def2-SVP on H to F, and def2-TZVP on heavier atoms without the main groups' f functions, with diffuse functions on N, chalcogens and halogens. Every structure, vibration and energy here is from DFT or beyond. ", "energies": "Final energies are single points by PySCF, in the def2-TZVPD basis with density fitting, in SMD's continuum of water at 25 °C, with SMD18's radii for Br and I and at least 2 Å for each metal. Elements past Kr have def2's scalar-relativistic core potentials, and there is no other relativity, no spin–orbit coupling and no counterpoise correction. The second continuum is C-PCM, with 1.2 times the van der Waals radii (1.32 Å for H, and at least 2.4 Å for metals) and no surface tensions. The values in a vacuum are on the same structures. There most ions with two or more negative charges don't bind their last electrons, which only the basis holds in. CCSD(T) is a composite estimate of its basis limit in a vacuum, with ωB97M-V's solvation energy added: Hartree–Fock in quadruple zeta, MP2's correlation extrapolated from triple and quadruple zeta (both by PySCF), and Psi4's DLPNO-CCSD(T) less its local MP2 in triple zeta, with its normal cut-offs, but for a tight one on pairs and looser ones on triples. The bases are jun-cc-pV(n+d)Z for H, B to F and Al to Cl, cc-pwCVnZ for the d block, and aug-cc-pwCVnZ less its highest diffuse shell for the heavier p block, with core potentials from Cu on. The d block's outer cores and the heavier p block's d shells are correlated, and other cores are frozen. On 14 small reactions of ours, the local approximation was 0.014 eV (0.6% of their mean size) from canonical CCSD(T) on average, and at most 0.04 eV (3%), and bound every complex a little too weakly.", "charges_and_bond_orders": "Charges, Wiberg's bond orders (both in intrinsic atomic orbitals) and frontier levels are ωB97M-V's in SMD. Atoms are numbered by their lines in that point's own structure, and angles are in degrees.", "free_energies": "A free energy adds to each method's energy the zero-point and thermal terms of a rigid rotor and harmonic oscillator, with Grimme's free-rotor entropy for soft modes, at 1 mol/L. Each state is the lowest arrangement that was found for it, with no symmetry number or entropy of conformers, so values are for one bond. Changes of conformer and of hydrogen bonds, the moves of protons away from an intermediate's centre or within the reactants' and products' complexes, and a metal's uptake of water are all taken to be fast.", "barriers_and_rates": "The barrier is the largest rise in free energy along the path, from the separate reactants, their complex, or any intermediate that is reached before that rise's top. B3LYP-D4, with estimated thermal terms, judges which minima off the path are so reached. But where such a minimum seemed deep enough to raise the barrier, and its way in lay within about 30 kJ/mol of that top, ωB97M-V at 25 °C settles it for all methods. Every method's barrier is along the path that is lowest by ωB97M-V, which needn't be its own lowest. Rates are Eyring's, with no tunnelling or recrossing. The continuum is that of pure water at 25 °C at every temperature, which is a rough stand-in for a hot or concentrated bath, and its own entropy is counted in the energy. Bringing molecules together costs a gas's entropy here, so a barrier from the separate reactants probably grows too fast with temperature, by roughly 15 kJ/mol in 100 K, and these rates give no reliable activation energy."}, "known_errors": "These calculations missed their check against measurements, in every method. On 31 measured rates of molecules in water, ωB97M-V's barriers are 13 kJ/mol (17%) off on average, which is over a hundredfold in rate. It orders 49 of 53 clearly different pairs of molecules' rates rightly, but its differences are about as far off as the measured ones are large. Against 19 etch rates of Si, Ge and their compounds, each taken as one site's barrier, it's 27 kJ/mol (30%) off, and orders only 16 of 21 clear pairs rightly, so it doesn't predict selectivities. Its 22 activation energies are 30 kJ/mol (51%) too low on average. No molecule tested an oxidation, fluoride's attack on Si, or any bond of Si or Ge but Si–O, and nothing tested HfO₂, ZrO₂, a low-k film or any III–V compound but AlN. For four reactions of fluoroborates, ωB97M-V's barriers are 16 kJ/mol (17%) off on average. In our own tests, three new searches in place of the one, with an earlier and less thorough way of following them up, moved 102 barriers by 4 kJ/mol (6%) on average, 13 of them by over 10, and by at most 26. Converging and vibrating the structures again in a triple-zeta basis on every atom moved 21 smaller cases' barriers by 1.2 kJ/mol (1.4%) on average, and by at most 4. The forces leave out the grid's response. Adding it, on a finer grid, moved 34 structures' free energies by 0.3 kJ/mol on average (0.4% of a typical barrier), and by at most 3.", "separate_reactants": {"about": "The zero of every level is the cluster alone at 1 mol/L, and the etchant together with its waters at 13.8 mol/L, which is pure water's 55.3 shared among such clusters, each in the continuum.", "cluster": {"centre": "B5", "centre's_charge": 1.0, "centre's_neighbours": [{"atoms": "B5–O4", "group": "O(B), which leaves", "length_ang": 1.382, "bond_order": 0.9, "charge": -0.74, "hydrogen_bonds_accepted": 0}, {"atoms": "B5–O6", "group": "OH", "length_ang": 1.367, "bond_order": 1.02, "charge": -0.75, "hydrogen_bonds_accepted": 0, "angle_from_the_leaving_atom": 124}, {"atoms": "B5–O7", "group": "OH", "length_ang": 1.367, "bond_order": 1.01, "charge": -0.74, "hydrogen_bonds_accepted": 0, "angle_from_the_leaving_atom": 116}], "highest_filled_eV": -11.818, "lowest_empty_eV": 0.534}, "etchant_with_its_waters": {"molecules": "4 H₂O", "highest_filled_eV": -11.552}}, "mechanism": "associative: the centre takes a new group, and the bond breaks afterwards", "lowest_path_found": [{"point": "the reactants' complex", "molecules": "B₂H₄O₅ + 4 H₂O", "free_energy_at_25_C_kJ_per_mol": {"ωB97M-V": 8.5, "PBE0-D3(BJ)": 6.5, "r²SCAN-D4": 4.8, "LC-ωPBE-D3(BJ)": 11.4, "CCSD(T)": 8.2, "ωB97M-V in C-PCM": 5.4}, "energy_without_thermal_terms_by_ωB97M-V_kJ_per_mol": -33.7, "centre": "B5", "centre's_charge": 0.97, "centre's_neighbours": [{"atoms": "B5–O4", "group": "O(B), which leaves", "length_ang": 1.38, "bond_order": 0.91, "charge": -0.75, "hydrogen_bonds_accepted": 0}, {"atoms": "B5–O6", "group": "OH", "length_ang": 1.369, "bond_order": 1.01, "charge": -0.73, "hydrogen_bonds_accepted": 1, "angle_from_the_leaving_atom": 118}, {"atoms": "B5–O7", "group": "OH", "length_ang": 1.362, "bond_order": 1.04, "charge": -0.75, "hydrogen_bonds_accepted": 1, "angle_from_the_leaving_atom": 120}]}, {"point": "saddle 1", "what": "Between the two ends of its descents, B5–O11 forms.", "unstable_mode_per_cm": "216i", "that_mode_mostly_changes": ["B5–O11"], "free_energy_at_25_C_kJ_per_mol": {"ωB97M-V": 37.6, "PBE0-D3(BJ)": 41.5, "r²SCAN-D4": 36.3, "LC-ωPBE-D3(BJ)": 41.9, "CCSD(T)": 41.8, "ωB97M-V in C-PCM": 40.1}, "energy_without_thermal_terms_by_ωB97M-V_kJ_per_mol": -12.4, "centre": "B5", "centre's_charge": 0.92, "centre's_neighbours": [{"atoms": "B5–O4", "group": "O(B), which leaves", "length_ang": 1.411, "bond_order": 0.83, "charge": -0.76, "hydrogen_bonds_accepted": 0}, {"atoms": "B5–O6", "group": "OH", "length_ang": 1.406, "bond_order": 0.91, "charge": -0.76, "hydrogen_bonds_accepted": 1, "angle_from_the_leaving_atom": 115}, {"atoms": "B5–O7", "group": "OH", "length_ang": 1.395, "bond_order": 0.95, "charge": -0.79, "hydrogen_bonds_accepted": 0, "angle_from_the_leaving_atom": 116}, {"atoms": "B5–O11", "group": "OH₂", "length_ang": 1.918, "bond_order": 0.32, "charge": -0.68, "hydrogen_bonds_accepted": 0, "angle_from_the_leaving_atom": 101}]}, {"point": "intermediate 1", "what": "an adduct", "molecules": "B₂H₆O₆ + 3 H₂O", "free_energy_at_25_C_kJ_per_mol": {"ωB97M-V": 31.2, "PBE0-D3(BJ)": 31.4, "r²SCAN-D4": 26.8, "LC-ωPBE-D3(BJ)": 29.7, "CCSD(T)": 35.7, "ωB97M-V in C-PCM": 40.2}, "energy_without_thermal_terms_by_ωB97M-V_kJ_per_mol": -21.8, "centre": "B5", "centre's_charge": 0.91, "centre's_neighbours": [{"atoms": "B5–O4", "group": "O(B), which leaves", "length_ang": 1.468, "bond_order": 0.73, "charge": -0.74, "hydrogen_bonds_accepted": 1}, {"atoms": "B5–O6", "group": "OH", "length_ang": 1.44, "bond_order": 0.84, "charge": -0.77, "hydrogen_bonds_accepted": 1, "angle_from_the_leaving_atom": 110}, {"atoms": "B5–O7", "group": "OH", "length_ang": 1.431, "bond_order": 0.88, "charge": -0.8, "hydrogen_bonds_accepted": 0, "angle_from_the_leaving_atom": 112}, {"atoms": "B5–O11", "group": "OH₂", "length_ang": 1.591, "bond_order": 0.56, "charge": -0.63, "hydrogen_bonds_accepted": 0, "angle_from_the_leaving_atom": 107}]}, {"point": "saddle 2", "what": "Between the two ends of its descents, H20 moves from O10 to O8.", "unstable_mode_per_cm": "577i", "that_mode_mostly_changes": ["O10–H20", "O8–H20"], "free_energy_at_25_C_kJ_per_mol": {"ωB97M-V": 39.3, "PBE0-D3(BJ)": 32.3, "r²SCAN-D4": 25.8, "LC-ωPBE-D3(BJ)": 34.0, "CCSD(T)": 46.2, "ωB97M-V in C-PCM": 42.0}, "energy_without_thermal_terms_by_ωB97M-V_kJ_per_mol": -7.8, "note": "By ωB97M-V, with the thermal terms, it lies under a neighbouring minimum, and so is no barrier from that side.", "centre": "B5", "centre's_charge": 0.91, "centre's_neighbours": [{"atoms": "B5–O4", "group": "O(B), which leaves", "length_ang": 1.479, "bond_order": 0.72, "charge": -0.75, "hydrogen_bonds_accepted": 1}, {"atoms": "B5–O6", "group": "OH", "length_ang": 1.459, "bond_order": 0.81, "charge": -0.76, "hydrogen_bonds_accepted": 1, "angle_from_the_leaving_atom": 112}, {"atoms": "B5–O7", "group": "OH", "length_ang": 1.458, "bond_order": 0.82, "charge": -0.78, "hydrogen_bonds_accepted": 1, "angle_from_the_leaving_atom": 109}, {"atoms": "B5–O10", "group": "OH", "length_ang": 1.516, "bond_order": 0.67, "charge": -0.66, "hydrogen_bonds_accepted": 1, "angle_from_the_leaving_atom": 108}], "other_changing_bonds": [{"atoms": "O8–H20", "length_ang": 1.199, "bond_order": 0.43}, {"atoms": "O10–H20", "length_ang": 1.222, "bond_order": 0.4}]}, {"point": "intermediate 2", "what": "an adduct", "molecules": "B₂H₅O₆⁻ + H₃O⁺ + 2 H₂O", "free_energy_at_25_C_kJ_per_mol": {"ωB97M-V": 47.7, "PBE0-D3(BJ)": 40.7, "r²SCAN-D4": 34.3, "LC-ωPBE-D3(BJ)": 42.9, "CCSD(T)": 54.6, "ωB97M-V in C-PCM": 52.0}, "energy_without_thermal_terms_by_ωB97M-V_kJ_per_mol": -8.0, "centre": "B5", "centre's_charge": 0.9, "centre's_neighbours": [{"atoms": "B5–O4", "group": "O(B), which leaves", "length_ang": 1.492, "bond_order": 0.7, "charge": -0.75, "hydrogen_bonds_accepted": 1}, {"atoms": "B5–O6", "group": "OH", "length_ang": 1.468, "bond_order": 0.79, "charge": -0.77, "hydrogen_bonds_accepted": 1, "angle_from_the_leaving_atom": 111}, {"atoms": "B5–O7", "group": "OH", "length_ang": 1.467, "bond_order": 0.8, "charge": -0.78, "hydrogen_bonds_accepted": 1, "angle_from_the_leaving_atom": 108}, {"atoms": "B5–O10", "group": "OH", "length_ang": 1.488, "bond_order": 0.74, "charge": -0.72, "hydrogen_bonds_accepted": 1, "angle_from_the_leaving_atom": 109}]}, {"point": "saddle 3", "what": "Between the two ends of its descents, H22 moves from O11 to O4.", "unstable_mode_per_cm": "504i", "that_mode_mostly_changes": ["O11–H22", "O4–H22"], "free_energy_at_25_C_kJ_per_mol": {"ωB97M-V": 47.2, "PBE0-D3(BJ)": 40.6, "r²SCAN-D4": 34.3, "LC-ωPBE-D3(BJ)": 42.5, "CCSD(T)": 53.8, "ωB97M-V in C-PCM": 48.6}, "energy_without_thermal_terms_by_ωB97M-V_kJ_per_mol": 2.7, "note": "By ωB97M-V, with the thermal terms, it lies under a neighbouring minimum, and so is no barrier from that side.", "centre": "B5", "centre's_charge": 0.91, "centre's_neighbours": [{"atoms": "B5–O4", "group": "OH(B), which leaves", "length_ang": 1.588, "bond_order": 0.55, "charge": -0.67, "hydrogen_bonds_accepted": 0}, {"atoms": "B5–O6", "group": "OH", "length_ang": 1.448, "bond_order": 0.82, "charge": -0.76, "hydrogen_bonds_accepted": 1, "angle_from_the_leaving_atom": 108}, {"atoms": "B5–O7", "group": "OH", "length_ang": 1.454, "bond_order": 0.82, "charge": -0.77, "hydrogen_bonds_accepted": 1, "angle_from_the_leaving_atom": 104}, {"atoms": "B5–O10", "group": "OH", "length_ang": 1.449, "bond_order": 0.82, "charge": -0.76, "hydrogen_bonds_accepted": 1, "angle_from_the_leaving_atom": 107}], "other_changing_bonds": [{"atoms": "O4–H22", "length_ang": 1.159, "bond_order": 0.45}, {"atoms": "O11–H22", "length_ang": 1.269, "bond_order": 0.37}]}, {"point": "intermediate 3", "what": "an adduct", "molecules": "B₂H₆O₆ + 3 H₂O", "free_energy_at_25_C_kJ_per_mol": {"ωB97M-V": 47.9, "PBE0-D3(BJ)": 45.9, "r²SCAN-D4": 41.3, "LC-ωPBE-D3(BJ)": 46.3, "CCSD(T)": 52.2, "ωB97M-V in C-PCM": 53.1}, "energy_without_thermal_terms_by_ωB97M-V_kJ_per_mol": -1.6, "centre": "B5", "centre's_charge": 0.92, "centre's_neighbours": [{"atoms": "B5–O4", "group": "OH(B), which leaves", "length_ang": 1.651, "bond_order": 0.48, "charge": -0.65, "hydrogen_bonds_accepted": 0}, {"atoms": "B5–O6", "group": "OH", "length_ang": 1.439, "bond_order": 0.84, "charge": -0.76, "hydrogen_bonds_accepted": 1, "angle_from_the_leaving_atom": 107}, {"atoms": "B5–O7", "group": "OH", "length_ang": 1.425, "bond_order": 0.88, "charge": -0.79, "hydrogen_bonds_accepted": 0, "angle_from_the_leaving_atom": 106}, {"atoms": "B5–O10", "group": "OH", "length_ang": 1.45, "bond_order": 0.82, "charge": -0.77, "hydrogen_bonds_accepted": 1, "angle_from_the_leaving_atom": 102}]}, {"point": "saddle 4", "what": "Between the two ends of its descents, B5–O4 breaks.", "unstable_mode_per_cm": "67i", "that_mode_mostly_changes": ["O4–B5"], "free_energy_at_25_C_kJ_per_mol": {"ωB97M-V": 49.0, "PBE0-D3(BJ)": 47.9, "r²SCAN-D4": 43.7, "LC-ωPBE-D3(BJ)": 49.0, "CCSD(T)": 53.1, "ωB97M-V in C-PCM": 54.2}, "energy_without_thermal_terms_by_ωB97M-V_kJ_per_mol": -1.7, "centre": "B5", "centre's_charge": 0.93, "centre's_neighbours": [{"atoms": "B5–O4", "group": "OH(B), which leaves", "length_ang": 1.754, "bond_order": 0.4, "charge": -0.67, "hydrogen_bonds_accepted": 0}, {"atoms": "B5–O6", "group": "OH", "length_ang": 1.425, "bond_order": 0.86, "charge": -0.75, "hydrogen_bonds_accepted": 1, "angle_from_the_leaving_atom": 104}, {"atoms": "B5–O7", "group": "OH", "length_ang": 1.413, "bond_order": 0.9, "charge": -0.79, "hydrogen_bonds_accepted": 0, "angle_from_the_leaving_atom": 103}, {"atoms": "B5–O10", "group": "OH", "length_ang": 1.434, "bond_order": 0.85, "charge": -0.77, "hydrogen_bonds_accepted": 1, "angle_from_the_leaving_atom": 103}]}, {"point": "the products' complex", "molecules": "2 BH₃O₃ + 3 H₂O", "free_energy_at_25_C_kJ_per_mol": {"ωB97M-V": 2.5, "PBE0-D3(BJ)": -0.7, "r²SCAN-D4": -0.5, "LC-ωPBE-D3(BJ)": 2.8, "CCSD(T)": 1.0, "ωB97M-V in C-PCM": 5.9}, "energy_without_thermal_terms_by_ωB97M-V_kJ_per_mol": -39.9, "centre": "B5", "centre's_charge": 0.98, "centre's_neighbours": [{"atoms": "B5–O4", "group": "OH(B), which leaves", "length_ang": 5.446, "bond_order": 0, "charge": -0.77, "hydrogen_bonds_accepted": 0}, {"atoms": "B5–O6", "group": "OH", "length_ang": 1.381, "bond_order": 0.97, "charge": -0.76, "hydrogen_bonds_accepted": 0}, {"atoms": "B5–O7", "group": "OH", "length_ang": 1.369, "bond_order": 1.01, "charge": -0.79, "hydrogen_bonds_accepted": 0}, {"atoms": "B5–O11", "group": "OH", "length_ang": 1.368, "bond_order": 1.01, "charge": -0.78, "hydrogen_bonds_accepted": 0}], "imaginary_modes_counted_as_real_per_cm": ["69i"]}], "barrier": {"at_25_C_kJ_per_mol": {"ωB97M-V": 49.0, "PBE0-D3(BJ)": 47.9, "r²SCAN-D4": 43.7, "LC-ωPBE-D3(BJ)": 49.0, "CCSD(T)": 54.6, "ωB97M-V in C-PCM": 54.2}, "range_over_the_methods_kJ_per_mol": 10.9, "that_range_as_percent_of_ωB97M-V's_barrier": 22, "by_ωB97M-V_it_runs": "from the separate reactants to saddle 4", "its_parts_by_ωB97M-V_kJ_per_mol": {"energy_in_a_vacuum": 27.0, "the_continuum": -28.7, "zero_point_energy": 5.6, "thermal_enthalpy": -1.4, "minus_T_times_entropy": 46.5}, "the_same_rise_by_the_structures'_B3LYP-D4_kJ_per_mol": 47.0}, "rates": [{"celsius": 25, "barrier_by_ωB97M-V_kJ_per_mol": 49.0, "log10_of_the_rate_per_second_in_pure_water": {"ωB97M-V": 4.2, "PBE0-D3(BJ)": 4.4, "r²SCAN-D4": 5.1, "LC-ωPBE-D3(BJ)": 4.2, "CCSD(T)": 3.2, "ωB97M-V in C-PCM": 3.3}}, {"celsius": 80, "barrier_by_ωB97M-V_kJ_per_mol": 57.9, "log10_of_the_rate_per_second_in_pure_water": {"ωB97M-V": 4.3, "PBE0-D3(BJ)": 4.5, "r²SCAN-D4": 5.1, "LC-ωPBE-D3(BJ)": 4.3, "CCSD(T)": 3.3, "ωB97M-V in C-PCM": 3.5}}, {"celsius": 160, "barrier_by_ωB97M-V_kJ_per_mol": 71.9, "log10_of_the_rate_per_second_in_pure_water": {"ωB97M-V": 4.3, "PBE0-D3(BJ)": 4.5, "r²SCAN-D4": 5.0, "LC-ωPBE-D3(BJ)": 4.4, "CCSD(T)": 3.5, "ωB97M-V in C-PCM": 3.8}}], "another_path": {"mechanism": "associative: the centre takes a new group, and the bond breaks afterwards", "points": ["the reactants' complex", "saddle 1", "intermediate 1", "saddle 2", "intermediate 2", {"point": "saddle 5", "what": "Between the two ends of its descents, B5–O4 breaks and H17 moves from O8 to O4.", "unstable_mode_per_cm": "625i", "that_mode_mostly_changes": ["O4–H17", "O8–H17"], "free_energy_at_25_C_kJ_per_mol": {"ωB97M-V": 49.2, "PBE0-D3(BJ)": 43.6, "r²SCAN-D4": 37.3, "LC-ωPBE-D3(BJ)": 44.7, "CCSD(T)": 55.5, "ωB97M-V in C-PCM": 59.7}, "energy_without_thermal_terms_by_ωB97M-V_kJ_per_mol": 3.2, "centre": "B5", "centre's_charge": 0.91, "centre's_neighbours": [{"atoms": "B5–O4", "group": "O(B), which leaves", "length_ang": 1.595, "bond_order": 0.55, "charge": -0.71, "hydrogen_bonds_accepted": 1}, {"atoms": "B5–O6", "group": "OH", "length_ang": 1.436, "bond_order": 0.86, "charge": -0.8, "hydrogen_bonds_accepted": 0, "angle_from_the_leaving_atom": 107}, {"atoms": "B5–O7", "group": "OH", "length_ang": 1.46, "bond_order": 0.81, "charge": -0.78, "hydrogen_bonds_accepted": 1, "angle_from_the_leaving_atom": 107}, {"atoms": "B5–O11", "group": "OH", "length_ang": 1.451, "bond_order": 0.81, "charge": -0.76, "hydrogen_bonds_accepted": 1, "angle_from_the_leaving_atom": 108}], "other_changing_bonds": [{"atoms": "O4–H17", "length_ang": 1.222, "bond_order": 0.38}, {"atoms": "O8–H17", "length_ang": 1.194, "bond_order": 0.43}]}, "the products' complex"], "barrier_at_25_C_kJ_per_mol": {"ωB97M-V": 49.2, "PBE0-D3(BJ)": 43.6, "r²SCAN-D4": 37.3, "LC-ωPBE-D3(BJ)": 44.7, "CCSD(T)": 55.5, "ωB97M-V in C-PCM": 59.7}}, "net_reaction": {"about": "That bond's reaction with the neutral reagent, between separate molecules in the continuum with no explicit water, each at 1 mol/L but for water, which is pure. Against eight measured equilibria, ωB97M-V's net reactions are 28 kJ/mol (109%) too favourable for the four in which HF replaces a borate's OH, and 6 (47%) off on average for the rest.", "smiles": "O + OB(O)OB(O)O >> OB(O)O + OB(O)O", "free_energy_at_25_C_kJ_per_mol": {"ωB97M-V": -18.6, "PBE0-D3(BJ)": -19.8, "r²SCAN-D4": -19.2, "LC-ωPBE-D3(BJ)": -20.3, "CCSD(T)": -17.5, "ωB97M-V in C-PCM": -16.5}, "energy_without_thermal_terms_by_ωB97M-V_kJ_per_mol": -5.6}, "other_saddles_or_held_points": {"about": "These are the structures' own B3LYP-D4 energies, with no thermal terms, above the reactants' complex. None is on the paths above.", "list": [{"between": ["the products' complex", "intermediate 1"], "is_a_saddle": true, "energy_kJ_per_mol": 51.9, "changing_bonds_ang": ["O–H 1.49", "O–H 1.28", "O–H 1.59", "O–H 1.05", "O–H 1.15"]}, {"between": ["intermediate 3", "intermediate 1"], "is_a_saddle": true, "energy_kJ_per_mol": 54.7, "changing_bonds_ang": ["O–H 1.58", "O–H 1.21", "O–H 1.04", "O–H 1.21", "O–H 1.50"]}]}, "starts_in_the_search": 8635, "series": ["B(OH)₂ bound to a bridge, in which what changes is the group that leaves", "B(OH)₂–OB(OH)₂ with each etchant"], "structures_ang": {"the separate cluster": ["O -1.681 0.361 0.338", "B -0.535 0.169 1.065", "O -0.560 0.254 2.427", "O 0.640 -0.108 0.405", "B 0.879 -0.234 -0.950", "O -0.086 -0.090 -1.907", "O 2.169 -0.518 -1.303", "H -2.469 0.553 0.869", "H 0.305 0.103 2.837", "H -0.958 0.109 -1.522", "H 2.296 -0.598 -2.260"], "the reactants' complex": ["O 0.005 -1.203 3.325", "B -0.395 -0.192 2.501", "O -1.064 0.869 3.055", "O -0.112 -0.282 1.155", "B -0.391 0.567 0.103", "O 0.015 0.183 -1.147", "O -1.049 1.736 0.338", "O -1.519 3.349 -1.759", "O 1.341 -3.060 1.732", "O 1.192 -2.244 -0.997", "O -0.191 1.664 -3.458", "H 0.480 -1.907 2.824", "H -1.299 1.529 2.378", "H 0.475 -0.700 -1.135", "H -1.230 2.313 -0.453", "H -1.082 2.839 -2.486", "H -2.459 3.377 -1.998", "H 2.274 -3.126 1.992", "H 1.000 -3.965 1.820", "H 2.097 -2.290 -1.340", "H 1.261 -2.517 -0.055", "H -0.036 1.080 -2.679", "H 0.688 1.979 -3.718"], "saddle 1": ["O 2.619 0.613 0.540", "B 1.562 1.359 0.088", "O 1.856 2.520 -0.590", "O 0.286 0.928 0.320", "B -0.943 1.431 -0.157", "O -0.968 2.812 -0.422", "O -2.091 0.827 0.353", "O -0.977 -1.922 -1.673", "O -1.146 -1.769 1.060", "O 1.547 -1.630 1.841", "O -0.955 0.742 -1.947", "H 2.310 -0.200 1.001", "H 1.041 3.003 -0.817", "H -1.841 3.132 -0.690", "H -1.890 -0.079 0.668", "H -1.021 -1.967 -0.686", "H -0.145 -2.360 -1.911", "H -1.587 -2.479 1.551", "H -0.221 -1.741 1.399", "H 2.006 -2.461 1.636", "H 1.644 -1.528 2.802", "H -0.914 -0.256 -1.916", "H -0.172 1.023 -2.449"], "intermediate 1": ["O 1.871 -1.337 1.681", "B 1.652 -0.238 0.883", "O 2.096 1.001 1.292", "O 0.981 -0.435 -0.288", "B 0.447 0.599 -1.182", "O 1.283 1.771 -1.151", "O 0.207 0.107 -2.504", "O -0.489 -2.754 -0.583", "O -0.679 2.056 1.839", "O -2.581 -1.013 -0.516", "O -0.965 1.031 -0.588", "H 2.378 -1.128 2.479", "H 1.954 1.642 0.560", "H 0.911 2.511 -1.650", "H -0.262 -0.740 -2.502", "H -0.395 -3.320 0.199", "H 0.139 -2.008 -0.439", "H -1.630 0.264 -0.567", "H -1.217 1.620 2.519", "H -1.922 -1.753 -0.555", "H -3.117 -1.101 -1.320", "H -0.904 1.409 0.342", "H 0.241 1.815 2.052"], "saddle 2": ["O -0.820 -2.506 2.066", "B -0.733 -1.137 1.987", "O -1.292 -0.361 2.980", "O -0.111 -0.483 0.964", "B 0.424 -1.055 -0.291", "O -0.481 -0.847 -1.417", "O 0.767 -2.452 -0.058", "O 1.312 2.079 -1.094", "O -0.580 1.459 -2.835", "O 1.666 -0.277 -0.678", "O 0.023 2.260 1.205", "H -0.314 -2.884 1.311", "H -1.699 -0.889 3.683", "H -1.341 -1.258 -1.251", "H 0.882 -2.932 -0.890", "H 0.606 2.032 -1.805", "H 0.822 2.338 -0.257", "H -1.433 1.899 -2.697", "H -0.645 0.596 -2.347", "H 1.531 0.919 -0.887", "H 2.386 -0.413 -0.043", "H -0.102 1.279 1.181", "H -0.871 2.633 1.174"], "intermediate 2": ["O -0.979 -2.523 1.946", "B -0.834 -1.156 1.939", "O -1.433 -0.404 2.930", "O -0.118 -0.483 0.994", "B 0.458 -1.031 -0.269", "O -0.449 -0.815 -1.403", "O 0.760 -2.448 -0.041", "O 1.240 2.162 -0.970", "O -0.667 1.577 -2.598", "O 1.685 -0.265 -0.618", "O -0.011 2.230 1.281", "H -0.430 -2.882 1.210", "H -1.906 -0.948 3.576", "H -1.300 -1.249 -1.250", "H 0.921 -2.910 -0.875", "H 0.515 2.089 -1.685", "H 0.741 2.364 -0.102", "H -0.651 0.649 -2.228", "H -0.417 1.493 -3.531", "H 1.515 1.144 -0.828", "H 2.391 -0.431 0.023", "H -0.121 1.244 1.247", "H -0.909 2.593 1.251"], "saddle 3": ["O -0.213 -2.556 2.013", "B -0.273 -1.198 1.967", "O -0.651 -0.448 3.047", "O 0.050 -0.498 0.811", "B 0.366 -1.042 -0.646", "O -0.790 -0.786 -1.480", "O 0.673 -2.449 -0.444", "O 1.869 2.380 -0.655", "O -2.056 1.626 -1.243", "O 1.472 -0.264 -1.167", "O -0.333 1.898 0.784", "H 0.095 -2.879 1.131", "H -0.858 -0.985 3.827", "H -1.521 -1.376 -1.246", "H 0.548 -2.961 -1.255", "H 1.713 2.918 -1.446", "H 0.482 2.246 0.325", "H -1.873 2.193 -2.007", "H -1.599 0.767 -1.437", "H 1.753 1.439 -0.949", "H 2.313 -0.631 -0.856", "H -0.123 0.647 0.839", "H -1.044 1.958 0.086"], "intermediate 3": ["O 2.628 -0.090 -1.404", "B 1.349 0.353 -1.266", "O 0.991 1.529 -1.838", "O 0.439 -0.435 -0.543", "B 0.735 -1.670 0.513", "O 0.833 -1.090 1.826", "O -0.424 -2.498 0.471", "O -1.460 2.750 -1.506", "O -1.374 0.401 2.498", "O 1.960 -2.231 -0.022", "O -1.904 0.391 -0.172", "H 2.711 -0.961 -0.943", "H 0.082 1.876 -1.687", "H 1.635 -0.557 1.930", "H -0.466 -3.007 -0.350", "H -1.958 -0.138 3.053", "H -1.948 2.916 -2.329", "H -0.574 -0.161 2.339", "H -1.870 0.483 0.814", "H -1.398 3.614 -1.067", "H 2.463 -2.694 0.664", "H -0.543 -0.082 -0.437", "H -1.908 1.302 -0.543"], "saddle 4": ["O 2.450 -0.385 -1.800", "B 1.261 0.204 -1.482", "O 0.893 1.331 -2.148", "O 0.467 -0.378 -0.494", "B 0.784 -1.702 0.611", "O 0.704 -1.103 1.902", "O -0.307 -2.574 0.399", "O -1.306 2.848 -1.417", "O -1.582 0.274 2.579", "O 2.066 -2.175 0.179", "O -1.905 0.489 -0.125", "H 2.570 -1.178 -1.229", "H 0.077 1.795 -1.854", "H 1.445 -0.509 2.089", "H -0.197 -3.104 -0.401", "H -2.201 -0.325 3.023", "H -1.866 3.137 -2.156", "H -0.774 -0.270 2.407", "H -1.935 0.523 0.863", "H -1.071 3.662 -0.944", "H 2.766 -1.965 0.813", "H -0.487 -0.009 -0.368", "H -1.853 1.415 -0.448"], "the products' complex": ["O -0.314 -0.504 0.393", "B 0.532 0.548 0.128", "O 0.453 1.051 -1.149", "O 1.407 1.096 1.019", "B -2.036 -0.951 -2.670", "O -2.892 -1.434 -3.641", "O -2.031 -1.539 -1.434", "O 2.066 3.136 -1.763", "O 1.469 0.074 3.523", "O -0.467 -1.760 2.826", "O -1.248 0.103 -3.043", "H -0.308 -0.901 1.294", "H 1.059 1.812 -1.340", "H -3.427 -2.178 -3.328", "H -1.398 -1.147 -0.784", "H 0.819 -0.657 3.419", "H 1.830 3.929 -1.255", "H 1.425 0.695 1.926", "H 2.311 -0.362 3.725", "H -1.341 -1.705 3.244", "H -0.264 -2.709 2.782", "H 2.991 2.965 -1.526", "H -0.636 0.438 -2.344"], "saddle 5": ["O -2.052 -0.116 1.511", "B -1.685 -0.655 0.311", "O -2.677 -1.161 -0.483", "O -0.362 -0.704 -0.102", "B 0.170 -0.996 -1.577", "O 1.508 -1.499 -1.438", "O -0.789 -1.894 -2.215", "O 1.351 0.459 1.138", "O 1.669 2.114 -0.885", "O -0.231 1.257 3.144", "O 0.239 0.271 -2.281", "H -1.351 0.308 2.050", "H -2.258 -1.539 -1.293", "H 1.541 -2.294 -0.888", "H -0.617 -2.819 -1.983", "H 0.899 0.877 1.917", "H 0.496 -0.144 0.563", "H 2.560 2.167 -1.264", "H 1.579 1.185 0.479", "H -0.463 2.191 3.273", "H -0.054 0.909 4.033", "H 1.168 1.490 -1.476", "H -0.638 0.593 -2.532"]}, "run_times": ["search by a learned potential (OrbMol-v2) plus a model of solvation, 3 runs (11 to 23 atoms): 87 to 1,311 s each on 16 vCPUs (AMD EPYC).", "convergence of saddles, with the descents to their ends, by B3LYP-D4 in C-PCM water, in PySCF, 7 runs (23 atoms): 352 to 502 s each on 8 vCPUs (AMD EPYC).", "relaxation of the lowest candidates by B3LYP-D4 in C-PCM water, in PySCF, 5 runs (23 atoms): 251 to 432 s each on 8 vCPUs (AMD EPYC, Intel Xeon).", "vibrations by B3LYP-D4 in C-PCM water, in PySCF, 10 runs (23 atoms): 299 to 562 s each on 16 vCPUs (AMD EPYC, Intel Xeon).", "def2-TZVPD single points in PySCF, in four functionals in SMD water, and in ωB97M-V also in C-PCM and a vacuum, 16 runs (3 to 23 atoms): 18 to 727 s each on 4 vCPUs (AMD EPYC, Intel Xeon).", "relaxation of the lowest candidates by B3LYP-D4 in C-PCM water, in PySCF, 4 runs (3 to 12 atoms): 17 to 218 s each on 4 vCPUs (AMD EPYC).", "vibrations by B3LYP-D4 in C-PCM water, in PySCF, 4 runs (3 to 12 atoms): 7 to 235 s each on 4 vCPUs (AMD EPYC, Intel Xeon).", "search by a learned potential (OrbMol-v2) plus a model of solvation, 2 runs (3 to 7 atoms): 10 to 184 s each on 4 vCPUs (AMD EPYC)."]}